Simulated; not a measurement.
{"formula": "Hf2ZnSb3", "space_group": "P-4m2", "property": "orbital make-up of the electronic states", "method": {"name": "r²SCAN, with Löwdin's projections of the states", "program": "our DFT code", "known_error": "In our tests on 61 crystals, our DFT code and VASP agreed within 0.05 eV on a centre and 1 point on a share nine times in ten, but another choice of orbitals often changes a share by 10 to 60% of itself, and typically moves a centre by 0.1 eV, or by 0.3 for an early metal's d and 0.7 for a metal's p."}, "notes": ["Our DFT code projects the states on free atoms' orbitals, made orthogonal by Löwdin's method, and our own script averages over energy, so counts and shares are approximate.", "A shell's centre is the mean energy of the middle 80% of its filled states, over all its element's atoms, and its marks are the means around their 10% and 90% points. Its count includes its share of the bonds, so a formally empty shell has one too.", "In our tests against measurement (in arXiv:1505.05245 and arXiv:2007.11150), r²SCAN put the d states of Zn and Cd 1.6 to 3.2 eV too high.", "Energies are from the Fermi level, and states are counted down to −17 eV. A shell may have gaps between its marks, so its centre is a mean and needn't be a level. Weight in a distant band can pull a mark far out, and the centre too.", "Densities of states are of both spins, and are converged to about 5%, except beside narrow peaks and in dips. Those at the Fermi level are averaged over about 0.1 eV, so beside a steep edge they take in its tail.", "The rest of the states lies in shells that aren't named, such as most elements' outer s, or in no orbital, as between the atoms. Most metals' empty p shells aren't projected on, so their neighbours' counts and shares take in part of that weight.", "These states are calculated without spin–orbit coupling, which would split Hf 5d and Sb 5p."], "values": {"filled_shells": {"Hf 5d": {"electrons_per_atom": 3.3, "centre_eV": -2.27, "lower_mark_eV": -7.3, "upper_mark_eV": -0.4}, "Zn 3d": {"electrons_per_atom": 9.9, "centre_eV": -7.44, "lower_mark_eV": -7.6, "upper_mark_eV": -7.2}, "Sb 5s": {"electrons_per_atom": 1.6, "centre_eV": -9.51, "lower_mark_eV": -11.1, "upper_mark_eV": -5.6}, "Sb 5p": {"electrons_per_atom": 3.6, "centre_eV": -2.93, "lower_mark_eV": -6.0, "upper_mark_eV": -1.0}}, "states_at_the_fermi_level_per_eV_per_atom": 0.45, "mean_states_per_eV_per_atom_in_ranges_from_the_fermi_level": {"−1.5 to 0 eV": 0.58, "−0.3 to 0 eV": 0.51, "0 to 0.3 eV": 0.41, "0 to 1.5 eV": 0.34}, "shares_at_the_fermi_level_percent": {"Hf 5d": 60, "Sb 5p": 24, "Sb 5s": 1, "Zn 3d": 1, "the rest": 14}, "states_at_the_fermi_level_per_eV_per_atom_of_its_element": {"Hf 5d": 0.8, "Zn 3d": 0.014, "Sb 5s": 0.01, "Sb 5p": 0.22}}, "structure": {"cell": {"a": 3.93, "c": 8.585}, "sites": [["Hf", "2g", 0, 0.5, 0.2653], ["Zn", "1a", 0, 0, 0], ["Sb", "1b", 0.5, 0.5, 0], ["Sb", "2g", 0, 0.5, 0.6244]], "relaxed_in": "r²SCAN", "starting_structure": "a calculated one, made by putting other elements into a structure from the Materials Project or the Crystallography Open Database and relaxing it with the learned potential PET-OMat"}, "ground_state": {"method": "r²SCAN", "program": "our DFT code", "energy_above_hull_meV_per_atom": 0, "magnetic_order": "none"}, "notes_on_the_results": {"notes": ["Within 1.5 eV of the Fermi level the density of states, per eV and atom and averaged over about 0.1 eV, is highest (1.01) at the lower end of that range. Within 1.5 eV of the Fermi level it is lowest (0.23) at +0.85 eV."]}, "run_times": {"this_property": ["Our DFT code, r²SCAN single point with density of states (6 atoms, 324 k-points, 2,312-point k-mesh for the density of states): 65 s on 4 vCPUs (AMD EPYC)."]}}